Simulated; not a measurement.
{"fragment": "CHC", "formula": "C2H", "covered_by": "O*, 12 in the cell, or 10.7 a nm²", "face": "Mo(110)", "about": "Part of a network of reactions for the thermal atomic layer deposition of Mo on itself. The slab was cut from the crystal at rev-vdW-DF2's lattice (a = 3.149 Å), and is 6.7 Å thick, with its lowest 50% of atoms held. In rev-vdW-DF2's tests of this slab with Cl, CO and an adatom, a finer k-mesh than the energies' moved an energy of adsorption by up to 0.03 eV (1.5%), a wider cell (where the site was the same) by 0.02 eV (0.8%), and more held layers by 0.02 eV (0.9%), where the percentages are of those energies' mean size. ", "method": "Plane-wave PAW DFT in our DFT code. rev-vdW-DF2 made the structures and vibrations, from starts that learned potentials proposed, and r²SCAN+rVV10, optB88-vdW and RPBE are single points on those structures. optB88-vdW is close kin to rev-vdW-DF2, so their agreement shows little. RPBE has no dispersion, so it binds large fragments too weakly, to the slab and to each other. A star marks what is adsorbed. Energies are electronic, with no zero-point energy unless they say so. PET-MAD ran with D3 dispersion. The slab is Mo64, with its lowest 32 atoms held, in a cell of 1.12 nm² by 22.5 Å, with a dipole correction. Its k-mesh is 2×2 shifted for structures and 3×3 for energies, which are extrapolated from a Gaussian smearing of 0.2 eV. Each energy had a search for lower electronic states. rev-vdW-DF2's also tested for a magnet, and the other methods have spin only where it found one. In a bond or a structure the slab's atoms are marked (s) and the layer's (l), and z is from the slab's highest atom under the layer alone. Atoms count as bonded within 1.22 times the sum of their covalent radii plus 0.1 Å, and hollows of different stacking aren't told apart. Wavenumbers are with the slab held still, so by the reduced mass the stretch of a bond to one of its atoms is too low, by up to about half where that atom is much the lighter. The layer is held still too, so the stretch of a heavy atom's bond to one of its light atoms can be several times too low. The layer's copies are spectators, and whatever the equation names is added to them. Every structure has that same count, which stay whole on the slab but are arranged anew, and its energy is taken against the layer alone, as its own search arranged it, which needn't be the lowest way. What is added can squeeze the spectators into the rest of a small cell, which can cost more than on a wide face at this coverage. Only a metal atom that is added, bare or in a complex, may bond to spectators, and not if one of its ligands is their like. Any other bond to one counts as another species, and so as another step. Whether such a layer would form, or last at a process's temperature, isn't tested here.", "the_layer_alone_in_rev-vdW-DF2": {"copies_by_their_bonds": {"O to 3 Mo": 11, "O to 4 Mo": 1}}, "known_errors": ["Against 9 binding energies of H, O and small molecules on Ru, Rh and Ir, derived from measurements, the mean absolute error was 0.33 eV (29% of the mean size) in rev-vdW-DF2, 0.49 (43%) in r²SCAN+rVV10, 0.33 (29%) in optB88-vdW and 0.29 (25%) in RPBE. In rev-vdW-DF2, all of them were too strong. RPBE's error is mostly that of NH₃ and two alkanes, which it binds too weakly or not at all. In rev-vdW-DF2, 7 differences between them of over 0.2 eV (0.61 on average) were 25% off, and 100% had the right sign. So rev-vdW-DF2 missed our pass mark (0.2 eV and 25%, with differences under 50% off and 85% right in sign). Trends between faces are barely tested. No measured case had a halogen, a precursor or a large ligand, or was on Mo or a compound.", "That check is of clean faces. Among spectators only two values were checked, water's binding among O on Ru and CO's barrier to burning among O on Rh (with 0.44 of a layer, against the measured 0.5), and the mean absolute error was 0.18 eV (20% of the mean size) in rev-vdW-DF2, 0.33 (37%) in r²SCAN+rVV10, 0.18 (21%) in optB88-vdW and 0.27 (30%) in RPBE. These are too few for a pass.", "A lower arrangement may exist. A fragment that is no step's reactant has seldom had such a start.", "Of 161 random states and tops on covered faces, a search twice as long from another seed found one lower by over 0.1 eV for 29 (18%), by 1.12 eV at most, and only a higher one for 25. It found one for 1 of the 2 that had none.", "In 14 random cases with no spin in the narrower cells, VASP's r²SCAN+rVV10 gave the saddles' heights over their two ends within 0.008 eV of this program's on average (1.0% of their mean size), and 0.04 eV at worst."], "search": "The learned potential PET-MAD relaxed 56 starts, and then 32 changes to the lowest. Some were set aside, as it bonded to a spectator (4 starts). Another learned potential relaxed the lowest again. DFT relaxed 5 of the proposed structures.", "reaction": "2 CH4(g) → CHC* + 3.5 H2(g)", "its_energy_eV": {"covered": {"rev-vdW-DF2": 2.16, "r²SCAN+rVV10": 2.34, "optB88-vdW": 2.23, "RPBE": 2.86, "range": "0.70 eV, 29% of their mean size (0.18 eV without RPBE)", "signs": "agree"}, "clean": {"rev-vdW-DF2": 1.04, "r²SCAN+rVV10": 1.18, "optB88-vdW": 1.11, "RPBE": 1.72}}, "rise_from_the_clean_face_eV": {"rev-vdW-DF2": 1.11, "r²SCAN+rVV10": 1.16, "optB88-vdW": 1.13, "RPBE": 1.14, "range": "0.05 eV, 4% of their mean size (0.05 eV without RPBE)", "signs": "agree"}, "in_rev-vdW-DF2": {"bonded": "C to 3 Mo; C to 2 Mo", "bonded_on_the_clean_face": "C to 3 Mo (×2)", "bonds_to_the_slab_Å": {"C1–Mo(s)": [2.0, 2.24, 2.29], "C2–Mo(s)": [2.15, 2.29]}, "own_bonds_Å": {"C1–C2": 1.35, "C2–H3": 1.09}, "bader_charge_e": -0.98, "bader_charges_e": {"C1": -0.7, "C2": -0.42, "H3": 0.14}, "work_function_eV": {"the_layer_alone": 5.94, "with_it": 5.97}, "wavenumbers_cm-1": "265 324 354 481 531 686 889 1382 3107", "to_the_nearest_spectators_Å": ["C2–O(l) 2.84", "C2–O(l) 2.86", "C1–O(l) 3.21"], "structure_Å": "C1 0.00 0.00 1.28; C2 -0.13 -1.30 1.61; H3 0.01 -1.88 2.52; Mo(s) -1.44 -1.15 -0.08; Mo(s) 1.28 -1.12 -0.18; Mo(s) 0.44 1.45 -0.03; O(l) 2.58 -1.99 1.08; O(l) -2.85 -2.02 1.10; O(l) 1.06 3.03 1.06"}, "run_times": ["a search for a fragment's layers with the learned potential PET-MAD (89 atoms): 1,288 s on 16 vCPUs (AMD EPYC).", "anneals by molecular dynamics, and relaxations with a learned potential, and not DFT (76 atoms): 125 s on one shared H100.", "relaxations with a learned potential, and not DFT, 2 runs (76 to 79 atoms): 1 to 2 s each on one shared H100.", "rev-vdW-DF2 relaxation of a slab in our DFT code, 10 runs (76 to 79 atoms): 40 to 1,170 s each on 16 vCPUs (AMD EPYC, Intel Xeon).", "rev-vdW-DF2 single point on a slab in our DFT code, with a search for lower electronic states, 3 runs (76 to 79 atoms): 17 to 522 s each on 16 vCPUs (AMD EPYC).", "a search for a fragment's poses with the learned potential PET-MAD (67 atoms): 67 s on 16 vCPUs (AMD EPYC).", "a search for a fragment's poses among spectators with the learned potential PET-MAD (79 atoms): 134 s on 16 vCPUs (AMD EPYC).", "r²SCAN+rVV10 single point on a slab in our DFT code, with a search for lower electronic states, 2 runs (76 to 79 atoms): 117 to 325 s each on 16 vCPUs (AMD EPYC, Intel Xeon).", "optB88-vdW single point on a slab in our DFT code, with a search for lower electronic states, 2 runs (76 to 79 atoms): 35 to 52 s each on 16 vCPUs (AMD EPYC).", "RPBE single point on a slab in our DFT code, with a search for lower electronic states, 2 runs (76 to 79 atoms): 31 to 136 s each on 16 vCPUs (AMD EPYC, Intel Xeon).", "rev-vdW-DF2 force constants of an adsorbate by finite differences in our DFT code (79 atoms): 315 s on 16 vCPUs (AMD EPYC)."]}